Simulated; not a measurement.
{"formula": "Hf5GaSb3", "space_group": "P6_3/mcm", "property": "optical response and colour of a metal", "method": {"name": "r²SCAN", "program": "dft", "known_error": "In our tests on 21 metals, its reflectance near 633 nm missed the measured one by 4 percentage points in the median, but by 19 to 28 in copper, TiN and AuAl₂, and in an earlier test by 38 in VN."}, "notes": ["The spectrum is that of independent particles, without local fields or spin–orbit coupling. The free electrons' damping isn't calculated, but taken as 0.1 eV. The transitions between bands are smeared by 0.1 eV, and their lifetimes, which would smooth peaks and dips, are left out.", "A reflectance is a flat surface's at normal incidence, and the colour is that of its mirror reflection in daylight. They and ε are means over polarisations. The film is free-standing and has that mean ε, and the sunlight is AM1.5G. The sphere is far smaller than the wavelength, and a value for a range is a mean over photon energy.", "The lowest plasmon is taken as the first energy at which ε₁ rises through zero with an ε₂ under 2, or under 5 if that zero is sharp. The strongest peak of energy loss can lie far higher. Over 8 eV ε₁ often grazes zero, so the plasmon can be many eV wide, and another zero could have counted. Its energy hasn't been tested against measurement."], "structure": {"cell": {"a": 8.583, "c": 5.76}, "sites": [["Hf", "4d", "1/3", "2/3", 0], ["Hf", "6g", 0.2682, 0, 0.25], ["Ga", "2b", 0, 0, 0], ["Sb", "6g", 0.6098, 0, 0.25]], "relaxed_in": "r²SCAN", "starting_structure": "a calculated one from the Materials Cloud three-dimensional crystals database, as copied in the data set Massive Atomic Diversity"}, "values": {"unscreened_plasma_energy_of_free_electrons_eV": 2.41, "least_unscreened_plasma_energy_over_polarisations_eV": 2.27, "polarisation_of_plasmon_and_onset": "along c", "lowest_plasmon_eV": 18.51, "interband_onset_eV": null, "reflectance_percent": {"450 nm": 46, "550 nm": 54, "633 nm": 56, "650 nm": 57}, "permittivity_at_633_nm": {"ε1": -1.6, "ε2": 22}, "interband_ε2": {"0.5 eV": 66, "0.75 eV": 49, "1 eV": 43, "1.25 eV": 37, "1.5 eV": 32, "2 eV": 21, "3 eV": 13, "5 eV": 12}, "plasmonic_quality_−ε1/ε2_at_633_nm": 0.07, "colour_CIELAB": {"L*": 79, "a*": -1, "b*": 8, "C*": 8}, "sunlight_absorbed_by_an_opaque_piece_percent": 42, "daylight_through_a_10_nm_film_percent": 23, "width_of_hyperbolic_range_eV": 0.0, "absorption_of_a_small_sphere_in_water_um2_per_um3": {"400 to 700 nm": 15, "700 to 1350 nm": 4.1}, "mean_interband_ε2_from_800_to_2500_nm": 44}, "ground_state": {"method": "r²SCAN", "program": "dft", "energy_above_hull_meV_per_atom": 0, "magnetic_order": "none"}, "notes_on_the_results": {"notes": ["The free electrons' plasma energy is 2.41 eV (2.3 across c and 2.7 along c). The plasmon is given for light polarised along c, where the crystal conducts best. That polarisation's ε₁ first rises through zero at 0.47 eV, but with an ε₂ of 77 that is too damped to count as a plasmon. The lowest zero that is sharp, or has little loss, is the plasmon at 18.51 eV.", "For light polarised along c, the ε₂ of the transitions between bands is already over 1 at 0.3 eV, the lowest energy that is looked at, so no onset is given. A clear window, in which it stays under 1 just above the plasmon, is looked for only where the plasmon lies under 5 eV.", "At 633 nm, by axis, ε is 0.80 + 21i across c and −6.4 + 24i along c. Depending on the polarisation, it reflects 53% across c and 62% along c, a contrast of 9 points.", "The absorption of a small sphere of it in water has no strong, clear peak between 0.5 and 5 eV, but rises to 40 μm² per μm³ by 5 eV. The sphere's plasmon needs ε₁ near −3.5 and a small ε₂.", "From 4.47 eV to 5.53 eV, ε₁ is negative for one polarisation and positive for another, and that is the widest of several such stretches. But to count as hyperbolic it has to be larger in size than ε₂ in both, and no such range is 0.05 eV wide. Within that stretch it comes nearest at 5.00 eV, where ε is 2.2 + 12i across c and −3.0 + 12i along c.", "The remaining notes are on the crystal's structure and ground state.", "Spin–orbit coupling takes the ground state's density of states at the Fermi level from 0.35 to 0.28 per eV per atom."]}, "run_times": {"this_property": ["r²SCAN single point with independent-particle optics (18 atoms, 200 k-points, 155 empty bands): 97 min on 16 vCPUs (AMD EPYC)."]}}